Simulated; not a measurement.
{"material": "amorphous Al₆₆Nb₂₇Hf₇ oxide", "nominal_atomic_percent": {"Al": 23.53, "Hf": 2.5, "Nb": 9.63, "O": 64.35}, "how_its_cells_were_made": "The learned potential PET-MAD-S 1.6 cooled 6 melts of about 100 atoms (starting temperature 3500 to 3700 K) at 77 to 81 K/ps, with its pressure corrected to DFT's, to 45% of their starting temperature, and then to 300 K in a few ps. VASP, in r²SCAN+rVV10 without spin, then relaxed each glass's atoms and volume at 0 K. Springs kept the hot anions from pairing. So fast a quench leaves more disorder than a real glass has, and the composition may really crystallise or unmix.", "cell": "Number 1 of 6. One cell's values scatter about the glass's.", "atoms_in_the_cell": {"Al": 24, "Hf": 2, "Nb": 10, "O": 65}, "structure": {"method": "A learned potential's quench, last relaxed in r²SCAN+rVV10 by our DFT code.", "cubic_cell_side_angstrom": 10.459, "positions_angstrom": {"Al": [[2.48, 0.65, 8.61], [0.18, 9.32, 7.06], [9.57, 4.36, 1.46], [4.64, 3.41, 3.11], [2.55, 7.61, 4.73], [3.73, 9.11, 2.81], [4.73, 1.77, 0.18], [0.07, 8.57, 2.84], [7.82, 2.0, 0.59], [5.23, 6.37, 3.56], [6.08, 0.64, 2.5], [5.25, 9.96, 5.06], [0.14, 1.67, 5.28], [0.11, 6.89, 0.31], [2.03, 10.3, 4.65], [3.84, 5.49, 6.47], [6.91, 4.87, 1.33], [8.05, 7.16, 10.19], [3.69, 2.15, 5.86], [1.23, 0.84, 2.1], [8.79, 0.79, 3.5], [9.98, 9.87, 10.28], [2.53, 7.3, 0.93], [7.02, 3.65, 8.94]], "Hf": [[4.35, 5.34, 9.52], [2.44, 7.65, 8.12]], "Nb": [[1.47, 3.78, 7.36], [5.21, 9.05, 10.21], [10.19, 2.19, 9.44], [2.04, 3.78, 0.72], [6.88, 1.92, 5.77], [8.19, 7.87, 4.45], [9.31, 6.53, 7.49], [6.72, 4.93, 6.3], [1.46, 4.34, 4.09], [7.6, 9.39, 7.49]], "O": [[0.6, 3.36, 5.5], [8.03, 6.3, 5.82], [2.93, 4.0, 2.85], [2.93, 4.05, 5.94], [6.62, 9.0, 5.81], [5.02, 0.9, 6.16], [10.45, 4.31, 3.04], [9.06, 8.47, 6.28], [1.64, 6.05, 4.57], [8.93, 0.86, 10.23], [5.28, 9.71, 3.25], [4.95, 2.93, 4.77], [4.16, 7.44, 9.24], [2.5, 10.34, 2.85], [1.21, 8.67, 4.26], [6.7, 7.29, 3.51], [5.16, 5.69, 5.19], [0.93, 0.61, 9.61], [3.82, 3.43, 10.25], [3.84, 0.52, 9.69], [7.76, 7.59, 8.4], [6.67, 0.82, 4.23], [3.52, 9.31, 4.98], [1.38, 3.43, 9.32], [2.07, 9.57, 7.79], [9.51, 7.11, 3.51], [3.2, 7.11, 6.3], [3.71, 8.59, 1.09], [1.54, 7.54, 9.9], [0.61, 0.08, 5.88], [9.33, 8.26, 0.33], [7.97, 3.5, 1.61], [0.23, 9.97, 1.52], [6.25, 4.91, 10.11], [2.28, 2.04, 1.31], [7.4, 3.71, 5.09], [6.35, 2.29, 10.04], [6.03, 9.52, 8.57], [0.05, 2.85, 0.86], [2.71, 5.33, 8.12], [0.09, 5.07, 7.24], [5.18, 5.27, 7.62], [7.78, 0.99, 2.07], [2.73, 2.05, 7.49], [0.03, 2.33, 7.58], [7.61, 0.79, 7.17], [5.56, 4.92, 2.53], [8.81, 1.61, 5.1], [8.97, 9.49, 3.63], [2.38, 1.57, 4.85], [6.46, 7.83, 0.29], [1.04, 7.44, 1.84], [3.73, 7.32, 3.34], [0.55, 7.55, 7.31], [9.51, 9.66, 8.39], [0.57, 5.18, 0.72], [7.85, 5.0, 7.87], [6.37, 3.13, 7.31], [9.57, 6.31, 9.34], [8.6, 3.21, 9.57], [5.71, 0.04, 0.8], [8.35, 5.88, 1.08], [5.07, 2.1, 2.02], [0.12, 1.3, 3.44], [3.13, 5.66, 0.68]]}}, "density": {"method": "The volume that VASP's r²SCAN+rVV10 gave after the learned potential's quench.", "known_error": "It was 4% from the measured density (root mean square) in 45 oxide glasses and dense films.", "g_per_cm3": 4.32}, "thermal_conductivity": {"method": "Calculated by the harmonic theory of Allen and Feldman, in r²SCAN+rVV10 without spin, by our plane-wave PAW DFT code. That relaxed the cell's atoms again at its volume, to 0.003 eV/Å, and found its force constants by perturbation theory, at 500 eV and Γ. They were interpolated to 4×4×4 wavevectors, with the long-ranged forces of the Born charges. A mode's diffusivity sums its couplings to the others by the heat flux, and we gave that sum's delta function a Gaussian's standard deviation of 1.4 meV, which is four spacings of the lower half of the modes. The modes have Bose–Einstein statistics, and the structure is frozen at every temperature. Anharmonicity, the long free paths of sound waves, any electrons' heat and a film's interfaces are left out.", "known_error": "It usually reads low, and it failed its check on films. For about 55 bulk oxide glasses at room temperature, it gave a median 0.8 of the measured value, and 0.65 to 1.1 for eight in ten. About a quarter of those were measured as diffusivities, which we multiplied by our own heat capacities. For 19 oxide and nitride films the median was 0.8 too, but that range was 0.5 to 1.6, and it predicted the changes between one laboratory's films no better than assuming none. In–Zn and In–Ga–Zn oxides read 0.45 to 0.75, and no oxide of Hf or Zr could be checked. Other temperatures are nearly unchecked, and the cold values can be much lower still, as Si₃N₄'s was at 100 K.", "cautions": ["Some of these results are doubtful; see the notes after them."], "at_300_k_w_per_m_k": 1.2, "along_x_y_and_z_at_300_k_w_per_m_k": [1.24, 1.21, 1.15], "by_temperature_w_per_m_k": {"100 K": 0.485, "150 K": 0.745, "200 K": 0.944, "250 K": 1.09, "300 K": 1.2, "400 K": 1.34, "500 K": 1.42, "600 K": 1.47}, "notes_on_the_results": {"cautions": ["In this cell, some interpolated modes away from Γ are imaginary, and are left out."]}}, "dielectric_response": {"method": "Perturbation theory in r²SCAN+rVV10 by our DFT code, on a shifted 2×2×2 mesh, with the ions' part from the harmonic modes at Γ. One soft mode can dominate that part in a cell.", "known_error": "These weren't themselves checked against measurements. In 356 oxide cells both constants were a median 2% above those of a method in VASP, whose static constant erred by about 25% against measured oxides. That one was 1.6 to 1.8 times too high for five of nine films with much La or Zr, and only 0.4 to 0.6 of the four highest measured constants, those of Nb₂O₅, SrTa₂O₆, LaLuO₃ and a bismuth borate.", "electronic_dielectric_constant": 3.74, "static_dielectric_constant": 15.9, "mean_born_charges_e": {"Al": 3.06, "Hf": 4.85, "Nb": 5.57, "O": -2.13}}, "run_times": ["r²SCAN+rVV10 relaxation, perturbation theory with a field and Allen–Feldman sums in our DFT code (101 atoms): 447 s on 16 vCPUs (AMD EPYC)."]}